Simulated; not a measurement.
{"material": "amorphous Si₅₅H₄₅ at 1.650 g/cm³", "nominal_atomic_percent": {"H": 45.0, "Si": 55.0}, "how_its_cells_were_made": "Learned potentials (NEPs) cooled 6 melts of about 147 atoms (starting temperature 2300 to 2500 K) at 5 to 330 K/ps, at the stated density. Of several coolings of each, the amorphous one of lowest energy was annealed by the learned potential PET-MAD. The amorphous ones were 6 from NEP89. VASP, in r²SCAN+rVV10 without spin, then relaxed each glass's atoms at 0 K. Springs hindered gas molecules from forming while it was hot. The density is an input. So fast a quench leaves far more dangling bonds than a real film has, and the composition may really crystallise or unmix.", "cell": "Number 4 of 6. One cell's values scatter about the glass's.", "atoms_in_the_cell": {"H": 66, "Si": 81}, "structure": {"method": "A learned potential's quench, last relaxed in r²SCAN+rVV10 by our DFT code.", "cubic_cell_side_angstrom": 13.307, "positions_angstrom": {"H": [[10.94, 10.64, 7.37], [4.86, 10.09, 3.77], [4.69, 3.52, 6.93], [11.44, 5.88, 6.12], [3.87, 8.94, 8.87], [6.4, 0.13, 3.63], [12.1, 6.6, 12.48], [12.95, 5.1, 0.86], [7.41, 6.85, 4.31], [12.15, 2.41, 4.23], [8.73, 8.57, 9.21], [12.16, 11.73, 9.38], [2.72, 5.33, 5.11], [4.09, 3.6, 10.09], [2.28, 8.3, 3.4], [2.23, 10.68, 4.69], [13.05, 10.75, 12.69], [2.23, 1.53, 5.82], [1.4, 12.7, 7.58], [7.42, 4.49, 8.75], [7.54, 6.94, 7.68], [6.29, 5.07, 5.97], [5.05, 1.77, 3.8], [10.01, 10.88, 10.06], [10.83, 9.1, 3.35], [1.52, 8.47, 10.07], [0.23, 6.73, 2.52], [0.91, 5.41, 7.14], [1.84, 8.29, 7.65], [0.73, 7.52, 4.74], [4.38, 12.88, 0.51], [10.69, 3.79, 6.42], [2.98, 1.94, 7.98], [1.99, 0.8, 12.12], [10.42, 1.28, 5.81], [0.51, 4.58, 11.66], [12.99, 6.46, 8.67], [3.35, 11.41, 7.98], [12.93, 9.21, 7.9], [12.52, 10.51, 3.32], [1.03, 8.9, 12.37], [5.83, 12.97, 5.81], [1.91, 7.6, 1.1], [8.82, 9.39, 7.09], [0.55, 2.84, 0.48], [4.87, 6.62, 3.52], [4.41, 6.46, 6.02], [0.83, 9.48, 5.82], [8.96, 5.1, 7.07], [2.53, 4.04, 9.1], [11.78, 9.13, 5.54], [12.99, 12.57, 2.26], [8.54, 2.76, 6.83], [3.47, 6.52, 11.93], [4.22, 11.72, 5.57], [9.74, 7.35, 6.85], [3.92, 8.77, 5.59], [1.76, 10.81, 0.42], [2.6, 4.14, 1.68], [12.58, 9.08, 10.71], [10.53, 7.79, 10.18], [10.71, 9.4, 1.29], [10.23, 7.54, 2.19], [13.24, 11.55, 6.19], [5.91, 1.43, 7.82], [3.78, 2.82, 13.27]], "Si": [[12.35, 0.42, 13.04], [5.69, 3.71, 5.84], [8.8, 11.69, 5.08], [11.65, 1.69, 8.57], [7.96, 0.19, 9.95], [0.68, 4.0, 6.68], [4.99, 7.46, 2.28], [7.71, 8.86, 10.26], [10.78, 3.88, 12.1], [4.91, 2.11, 12.59], [12.04, 5.38, 9.09], [9.98, 12.5, 3.27], [3.07, 10.47, 1.07], [6.62, 10.38, 12.9], [5.2, 8.48, 8.37], [5.4, 3.04, 10.53], [6.1, 6.11, 0.7], [3.64, 11.41, 11.16], [6.81, 11.16, 1.75], [8.43, 8.92, 12.47], [11.28, 0.42, 6.68], [5.78, 13.19, 2.29], [8.94, 11.9, 1.32], [4.78, 7.21, 12.13], [2.67, 3.32, 2.92], [6.75, 12.36, 11.63], [0.76, 0.34, 11.39], [8.01, 12.12, 8.05], [1.93, 1.09, 2.63], [10.09, 10.23, 0.22], [11.05, 11.91, 10.37], [1.54, 4.57, 4.57], [5.93, 1.1, 9.27], [6.53, 3.78, 2.09], [8.76, 0.87, 0.57], [8.38, 3.2, 3.64], [6.02, 9.4, 3.11], [12.24, 11.96, 3.39], [1.43, 11.51, 10.5], [1.72, 0.48, 4.9], [6.09, 7.1, 10.14], [10.43, 1.6, 12.39], [11.65, 2.7, 2.85], [10.08, 6.43, 9.75], [6.91, 8.16, 4.86], [10.69, 8.54, 4.71], [6.96, 4.82, 10.13], [4.95, 7.84, 6.14], [0.3, 1.98, 9.79], [3.52, 12.49, 2.41], [2.82, 8.34, 2.02], [9.67, 1.45, 2.68], [1.91, 2.91, 8.36], [7.59, 2.32, 5.76], [4.87, 3.26, 3.69], [6.55, 1.72, 0.9], [0.71, 9.33, 10.98], [4.43, 9.65, 12.57], [0.16, 6.38, 3.96], [4.65, 13.14, 12.37], [8.7, 9.41, 5.61], [11.72, 5.55, 0.17], [9.99, 6.22, 1.54], [8.92, 5.23, 11.41], [10.18, 0.81, 10.21], [6.58, 10.4, 8.81], [7.28, 13.22, 6.06], [11.27, 6.26, 4.68], [0.96, 9.44, 7.29], [8.94, 6.44, 7.71], [11.76, 3.74, 7.45], [10.25, 4.65, 3.29], [0.03, 1.77, 1.4], [5.3, 12.1, 9.74], [12.99, 12.8, 5.42], [12.77, 3.96, 10.79], [8.29, 6.64, 13.26], [1.87, 11.43, 8.19], [3.08, 11.9, 4.64], [11.77, 11.5, 12.57], [10.08, 11.81, 7.04]]}}, "density": {"method": "It's an input.", "g_per_cm3": 1.65}, "pressure": {"method": "The static pressure at that density, in r²SCAN+rVV10 by our DFT code.", "known_error": "It was within 1.5 GPa of VASP's in 19 films. It depends on the quench, and isn't a prediction of a deposited film's stress.", "gpa": 0.3}, "thermal_conductivity": {"method": "Calculated by the harmonic theory of Allen and Feldman, in r²SCAN+rVV10 without spin, by our plane-wave PAW DFT code. That relaxed the cell's atoms again at its volume, to 0.003 eV/Å, and found its force constants by perturbation theory, at 500 eV and the k-point (¼, ¼, ¼). They were interpolated to 4×4×4 wavevectors, with the long-ranged forces of the Born charges. A mode's diffusivity sums its couplings to the others by the heat flux, and we gave that sum's delta function a Gaussian's standard deviation of 1 meV, which is four spacings of the lower half of the modes. The modes have Bose–Einstein statistics, and the structure is frozen at every temperature. Anharmonicity, the long free paths of sound waves, any electrons' heat and a film's interfaces are left out.", "known_error": "It failed its check, and can read far too low. For 17 films of silicon nitride, silicon and carbon at room temperature, it gave a median 0.7 of the measured value, and 0.4 to 1.0 for eight in ten. It told them apart no better than one constant does. Hydrogenated silicon came out at a third of the measured value, and a bulk diamond-like carbon at under a tenth. Three carbon films read 0.8 to 1.5 at room temperature, and 0.4 to 0.9 at 100 K.", "at_300_k_w_per_m_k": 0.376, "along_x_y_and_z_at_300_k_w_per_m_k": [0.347, 0.41, 0.373], "by_temperature_w_per_m_k": {"100 K": 0.235, "150 K": 0.294, "200 K": 0.332, "250 K": 0.358, "300 K": 0.376, "400 K": 0.398, "500 K": 0.41, "600 K": 0.418}}, "dielectric_response": {"method": "Perturbation theory in r²SCAN+rVV10 by our DFT code, on a shifted 2×2×2 mesh, with the ions' part from the harmonic modes at Γ. One soft mode can dominate that part in a cell.", "known_error": "These weren't checked against measurements, and defect levels in a quenched cell's gap can inflate them. In 16 cells the electronic constant was a median 7% above that of a method in VASP, and the static one 11%.", "electronic_dielectric_constant": 6.88, "static_dielectric_constant": 7.98, "mean_born_charges_e": {"H": -0.5, "Si": 0.41}}, "run_times": ["r²SCAN+rVV10 relaxation, perturbation theory with a field and Allen–Feldman sums in our DFT code (147 atoms): 2,294 s on 16 vCPUs (AMD EPYC)."]}